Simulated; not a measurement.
{"material": "Cu(111) on TiSi-ended Ti₅Si₃(0001) (Mn₅Si₃ structure)", "family": "metal films on silicides and a germanide", "design": {"metal": "Cu(111)", "substrate": "Ti5Si3(0001):TiSi"}, "interface": "Cu(111) on TiSi-ended Ti₅Si₃(0001) (Mn₅Si₃ structure)", "metal_structure": "fcc", "model": "A clean film on a clean face, at 0 K. It is strained to a common cell with at least six of its atoms to a layer, and never to a smaller one or a multiple of that, even where the two lattices match, so it usually meets the face at many different sites. The work of adhesion is the work to part them, or twice the metal's surface energy if that is less. The contact angle follows from it by the Young–Dupré equation.", "method": "r²SCAN+rVV10 with PAW at 450 eV, in the DFT code. The learned potential PET-MAD searched for the face's reconstruction and the film's placing, and DFT relaxed the lowest that it found, with the ceramic's lower half held and the film's outer layers rigid. There is no dipole correction. Each material's crystal and surface energy, and an insulator's band edges, were calculated once beforehand, and aren't among this design's timed runs.", "check_against_measurements": {"summary": "No measurement of wetting was found for these crystals, so the values are unchecked. On insulating oxides and halides, the same method's changes were 0.73 J/m² off, against 0.84 for predicting none.", "properties": {}}, "warnings": ["This face's ending names its highest atoms, or an ionic crystal's highest cation, which needn't make up its whole outer plane."], "work_of_adhesion_J_per_m2": 3.13, "work_to_part_J_per_m2": 3.13, "work_to_part_before_sides_relax_J_per_m2": 3.21, "work_to_part_by_PET_MAD_J_per_m2": 2.66, "given_back_as_sides_relax_J_per_m2": {"film": 0.07, "ceramic": 0.02}, "contact_angle_degrees": 47, "metal_surface_energy_J_per_m2": 1.85, "ceramic_surface_energy_mean_of_both_faces_J_per_m2": 2.35, "first_layer_above_highest_ceramic_atom_angstrom": 2.01, "first_layer_to_nearest_ceramic_atom": {"Cu–Ti": {"least_angstrom": 2.49, "mean_angstrom": 2.7, "film_atoms": 9, "film_atoms_near_the_least": 6, "near_means_within_angstrom": 0.35}, "Cu–Si": {"least_angstrom": 2.31, "mean_angstrom": 2.5, "film_atoms": 9, "film_atoms_near_the_least": 6, "near_means_within_angstrom": 0.35}}, "in_the_top_angstrom_of_a_cell_of_the_bare_face": "3 Si and 3 Ti", "area_angstrom2": 47.8, "film_principal_strains": [-0.0161, -0.0161], "angle_as_laid_between_film_shortest_in_plane_bond_and_face_shortest_repeat_degrees": 0.0, "k_mesh": [4, 4, 1], "crystals": ["Ti₅Si₃ is indexed in P63/mcm, with a = 7.432 Å, c = 5.100 Å, as DFT relaxed it. It started from the Crystallography Open Database's entry 1541130, which PET-MAD relaxed first."], "structure_relaxed_by_PET_MAD": {"cell_angstrom": [[-3.716, -6.436, 0.0], [7.432, 0.0, 0.0], [0.0, 0.0, 28.198]], "elements": ["Ti", "Ti", "Ti", "Si", "Si", "Si", "Ti", "Ti", "Ti", "Ti", "Ti", "Si", "Si", "Si", "Ti", "Ti", "Ti", "Ti", "Ti", "Si", "Si", "Si", "Ti", "Ti", "Ti", "Ti", "Ti", "Si", "Si", "Si", "Ti", "Ti", "Cu", "Cu", "Cu", "Cu", "Cu", "Cu", "Cu", "Cu", "Cu", "Cu", "Cu", "Cu", "Cu", "Cu", "Cu", "Cu", "Cu", "Cu", "Cu", "Cu", "Cu", "Cu", "Cu", "Cu", "Cu", "Cu", "Cu", "Cu", "Cu", "Cu", "Cu", "Cu", "Cu", "Cu", "Cu", "Cu"], "positions_angstrom": [[1.809, -0.005, 14.259], [2.832, -4.874, 14.26], [-0.886, -1.555, 14.255], [4.529, -0.026, 14.414], [1.487, -2.52, 14.406], [-2.259, -3.895, 14.404], [3.727, -2.144, 13.312], [0.013, -4.296, 13.345], [5.599, 0.001, 11.877], [0.922, -1.592, 11.877], [-2.79, -4.85, 11.874], [2.949, -0.0, 11.883], [2.248, -3.887, 11.889], [-1.466, -2.553, 11.889], [0.003, -4.29, 10.606], [3.718, -2.146, 10.599], [1.857, 0.0, 9.332], [2.787, -4.828, 9.332], [-0.929, -1.608, 9.332], [4.517, 0.0, 9.332], [1.457, -2.524, 9.332], [-2.259, -3.912, 9.332], [3.716, -2.145, 8.001], [0.001, -4.291, 8.001], [5.557, 0.0, 6.938], [0.937, -1.623, 6.937], [-2.778, -4.812, 6.937], [-0.793, -6.436, 6.653], [2.255, -3.905, 6.653], [-1.462, -2.532, 6.656], [-0.001, -4.29, 5.5], [3.716, -2.145, 5.5], [4.937, -5.648, 16.535], [-0.021, -5.713, 16.462], [2.587, -9.977, 16.433], [2.492, -5.848, 16.522], [-2.403, -10.105, 16.446], [3.886, -7.87, 16.511], [0.032, -10.015, 16.406], [-1.155, -7.871, 16.378], [1.288, -7.91, 16.407], [5.031, -7.149, 18.577], [0.058, -7.175, 18.531], [6.244, -5.003, 18.566], [2.537, -7.198, 18.581], [1.278, -5.03, 18.565], [3.781, -9.321, 18.558], [3.737, -5.009, 18.584], [-1.184, -9.3, 18.526], [1.283, -9.315, 18.529], [-2.422, -8.591, 20.642], [0.056, -8.591, 20.642], [-1.183, -6.446, 20.642], [2.533, -8.591, 20.642], [1.294, -6.446, 20.642], [0.056, -4.3, 20.642], [3.772, -6.446, 20.642], [2.533, -4.3, 20.642], [5.01, -4.3, 20.642], [5.01, -5.731, 22.698], [0.056, -5.731, 22.698], [2.533, -10.022, 22.698], [2.533, -5.731, 22.698], [-2.422, -10.022, 22.698], [3.772, -7.876, 22.698], [0.056, -10.022, 22.698], [-1.183, -7.876, 22.698], [1.294, -7.876, 22.698]]}, "structure_relaxed_by_DFT": {"cell_angstrom": [[-3.716, -6.436, 0.0], [7.432, 0.0, 0.0], [0.0, 0.0, 28.198]], "elements": ["Ti", "Ti", "Ti", "Si", "Si", "Si", "Ti", "Ti", "Ti", "Ti", "Ti", "Si", "Si", "Si", "Ti", "Ti", "Ti", "Ti", "Ti", "Si", "Si", "Si", "Ti", "Ti", "Ti", "Ti", "Ti", "Si", "Si", "Si", "Ti", "Ti", "Cu", "Cu", "Cu", "Cu", "Cu", "Cu", "Cu", "Cu", "Cu", "Cu", "Cu", "Cu", "Cu", "Cu", "Cu", "Cu", "Cu", "Cu", "Cu", "Cu", "Cu", "Cu", "Cu", "Cu", "Cu", "Cu", "Cu", "Cu", "Cu", "Cu", "Cu", "Cu", "Cu", "Cu", "Cu", "Cu"], "positions_angstrom": [[1.843, 0.003, 14.225], [2.808, -4.843, 14.226], [-0.902, -1.585, 14.218], [4.541, -0.027, 14.41], [1.479, -2.5, 14.414], [-2.269, -3.907, 14.407], [3.723, -2.146, 13.299], [0.012, -4.292, 13.334], [5.589, 0.002, 11.862], [0.926, -1.604, 11.864], [-2.786, -4.839, 11.862], [2.947, -0.001, 11.86], [2.25, -3.889, 11.859], [-1.467, -2.55, 11.86], [0.003, -4.292, 10.604], [3.719, -2.145, 10.596], [1.857, 0.0, 9.332], [2.787, -4.828, 9.332], [-0.929, -1.608, 9.332], [4.517, 0.0, 9.332], [1.457, -2.524, 9.332], [-2.259, -3.912, 9.332], [3.716, -2.145, 8.001], [0.001, -4.291, 8.001], [5.557, 0.0, 6.938], [0.937, -1.623, 6.937], [-2.778, -4.812, 6.937], [-0.793, -6.436, 6.653], [2.255, -3.905, 6.653], [-1.462, -2.532, 6.656], [-0.001, -4.29, 5.5], [3.716, -2.145, 5.5], [4.926, -5.634, 16.493], [-0.03, -5.705, 16.422], [2.583, -9.963, 16.404], [2.485, -5.844, 16.482], [-2.406, -10.099, 16.42], [3.88, -7.855, 16.472], [0.024, -10.003, 16.382], [-1.163, -7.863, 16.367], [1.278, -7.902, 16.38], [5.027, -7.145, 18.537], [0.055, -7.168, 18.495], [6.24, -5.001, 18.523], [2.532, -7.195, 18.539], [1.276, -5.027, 18.522], [3.777, -9.314, 18.517], [3.735, -5.006, 18.545], [-1.188, -9.298, 18.494], [1.28, -9.312, 18.496], [-2.43, -8.598, 20.594], [0.047, -8.598, 20.594], [-1.191, -6.453, 20.594], [2.524, -8.598, 20.594], [1.286, -6.453, 20.594], [0.047, -4.308, 20.594], [3.763, -6.453, 20.594], [2.524, -4.308, 20.594], [5.002, -4.308, 20.594], [5.002, -5.738, 22.65], [0.047, -5.738, 22.65], [2.524, -10.029, 22.65], [2.524, -5.738, 22.65], [-2.43, -10.029, 22.65], [3.763, -7.883, 22.65], [0.047, -10.029, 22.65], [-1.191, -7.883, 22.65], [1.286, -7.883, 22.65]]}, "run_times": ["search of a film's placings with PET-MAD (68 atoms): 62 s on 16 vCPUs (AMD EPYC).", "r²SCAN+rVV10 relaxation of a slab, 5 runs (32 to 68 atoms): 31 to 118 s each on 16 vCPUs (AMD EPYC)."]}